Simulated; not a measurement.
{"material": "amorphous SiO₂/largely crystalline HfO₂ with an oxide layer of 75% Sc and 25% Ga", "family": "dipole layers between amorphous silica and largely crystalline hafnia", "design": {"dopant": "Ga", "codopant": "Sc", "share": 75}, "added_cations_1e14_per_cm2": {"Ga": 1.81, "Sc": 5.44}, "method": "Learned potentials made this structure. NEP89 quenched the two films, and PET-MAD relaxed them, and then, with every mass set to 25 u, melted the middle of the stack at 5000 K, held it at 3200 K for 4.5 ps, cooled it to 1400 K in 9 ps and then to 100 K, and relaxed it. r²SCAN at 500 eV (PAW, Γ point, dipole correction) then relaxed it for up to 12 steps, towards 0.12 eV/Å. Atoms tagged 0 stayed where the potentials put them, and those tagged 2 moved as one body. The undoped stacks' and crystalline oxides' values were calculated beforehand in the DFT code, with the same PAW files. A threshold shift is the vacuum step of a blank, which is the same stack with a layer of HfO₂, less this stack's.", "check_against_measurements": "This method missed its check: for six elements, differences between mean shifts were 0.32 V off, where 0.25 was allowed and predicting no change gives 0.44. That supports a large change's direction, and not its size. The other quantities are unchecked. No measured shift was compared for Ga. Measured with Sc alone, in other stacks: −0.05 V for a whole film of its oxide, with fixed charge taken out (Adachi et al., ECS Transactions 11(4), 157, 2007).", "limits": "There is no silicon channel, gate metal or fixed charge, and the layer was put at the interface by hand. The potentials have no explicit long-range electrostatics. PET-MAD's energies favour large dipoles more than r²SCAN's do, so it probably exaggerates differences between layers. The slab's free faces can set its gap. The melt's height is fixed by an assumed volume for each oxide, which the added thickness mostly repeats.", "note": "This is one small glass. Its step scatters from glass to glass by 0.6 to 1.2 V, depending on the layer, so only the mean of many is a prediction. A state's shares are as the DFT code divides it among the atoms, and another division would give other shares.", "zero_of_the_shifts": "The blank only adds HfO₂ to HfO₂, which should shift nothing, yet its vacuum step lies 0.26 ± 0.05 V from that of the stack with no layer, for an unknown cause. So the zero of these shifts is unsure by about that much, and those from the blank were mostly more negative than the measured ones. This layer's mean shift is negative from the blank and positive from the stack with no layer, so the calculation doesn't show which way it moves a threshold.", "threshold_shift_of_all_cells_V": {"mean": -0.206, "standard_error": 0.065, "cells": 125, "mean_from_the_stack_with_no_layer": 0.062}, "r2SCAN": {"vacuum_step_hafnia_less_silica_eV": -1.608, "slab_gap_eV": 4.076, "highest_filled_state_shares": {"O": 0.94, "Si": 0.0, "Hf": 0.03, "Sc": 0.03, "Ga": 0.0}, "lowest_empty_state_shares": {"O": 0.44, "Si": 0.0, "Hf": 0.36, "Sc": 0.15, "Ga": 0.05}, "threshold_shift_V": 0.812, "largest_force_left_eV_per_angstrom": 0.078, "dopants": {"Ga": {"effective_coordination_number": 3.91, "oxygen_bond_angstrom": 1.863, "share_of_its_oxygens_on_Si": 0.12, "share_of_its_oxygens_on_Hf": 0.88}, "Sc": {"effective_coordination_number": 4.43, "oxygen_bond_angstrom": 2.061, "share_of_its_oxygens_on_Si": 0.27, "share_of_its_oxygens_on_Hf": 0.73}}, "Si_O_Si_bridges": 44, "oxygens_on_one_Si": 8, "O_O_bonds": 0}, "structure_from_the_learned_potentials": {"cell_angstrom": [10.5, 10.5, 29.0], "elements": "O Si O O Si O O O Si O O O Si Si O O Si O O Si Si Si O O O O O O O Si Si O O Si O Si Si O Si O O O O O O O Si O O Si O Si O Si O Si O O O Si O O O Si O O Si Si O O O O O O Hf O O Hf O Hf O Hf O O Hf O O O O O O Hf O O Hf Hf O O Hf O Hf O O O O O O Hf Hf Hf O Hf O Hf Hf O Hf O O O O Hf O O O Hf Hf O O Hf O O O Hf O O Hf O O O Hf O O O O O O O O O Sc Ga O Sc O O Sc Sc Sc O O O Ga Sc", "tags": "11101001111001111000000001101101110011010000100011111010011010010000101122212222121121212211212111112211211111222112112211221221122212111222122111111111111111111111", "positions_angstrom": [[0.24, 8.271, 12.712], [9.482, 9.302, 12.236], [5.938, 6.139, 9.289], [5.727, 4.44, 7.475], [5.06, 8.611, 11.489], [9.86, 3.636, 6.075], [4.069, 10.345, 7.814], [7.821, 7.484, 10.466], [10.078, 1.193, 14.24], [7.048, 3.954, 9.933], [4.228, 9.034, 12.821], [3.89, 1.062, 5.472], [5.192, 7.603, 6.26], [5.994, 0.974, 11.136], [0.758, 4.715, 9.856], [3.198, 5.803, 9.342], [1.583, 6.016, 9.391], [2.062, 2.992, 5.824], [9.553, 6.292, 6.233], [6.739, 4.906, 8.633], [4.602, 10.347, 6.269], [10.162, 10.208, 6.701], [0.714, 2.523, 8.012], [4.682, 3.587, 5.387], [3.867, 2.398, 7.73], [5.851, 7.312, 12.07], [2.209, 0.691, 12.369], [0.279, 1.008, 5.904], [8.884, 2.248, 9.197], [8.5, 8.621, 9.529], [3.622, 2.554, 6.11], [1.192, 7.204, 10.448], [1.714, 3.182, 11.616], [7.458, 7.277, 12.015], [6.201, 0.14, 6.436], [4.479, 6.776, 9.103], [1.117, 6.977, 12.05], [0.528, 1.298, 10.424], [4.22, 1.172, 8.756], [3.062, 1.314, 9.919], [7.399, 4.626, 5.499], [4.439, 8.884, 5.562], [8.222, 4.952, 7.946], [5.248, 6.187, 5.465], [5.589, 1.331, 9.576], [1.017, 6.368, 7.941], [5.783, 4.693, 5.883], [9.318, 7.638, 8.569], [7.966, 6.034, 12.865], [0.424, 4.174, 11.355], [4.986, 1.339, 12.323], [1.968, 1.624, 11.096], [9.67, 0.19, 13.017], [8.778, 4.847, 6.4], [6.089, 9.822, 11.106], [7.301, 9.563, 6.939], [8.658, 9.953, 6.16], [0.479, 2.452, 13.889], [2.573, 6.996, 12.664], [10.303, 7.266, 7.325], [7.418, 1.752, 11.342], [10.142, 0.188, 8.255], [4.367, 7.405, 7.63], [8.178, 2.918, 10.49], [7.586, 9.566, 8.542], [0.325, 8.695, 6.671], [10.347, 1.604, 9.023], [0.586, 2.57, 6.396], [9.406, 3.573, 11.361], [6.732, 8.081, 6.536], [9.357, 9.484, 10.635], [4.328, 8.038, 10.156], [8.774, 9.46, 21.598], [5.274, 6.737, 21.798], [1.775, 8.211, 23.183], [7.086, 5.084, 19.986], [3.516, 1.816, 23.607], [0.021, 0.375, 22.077], [5.268, 4.208, 21.601], [0.021, 5.624, 22.084], [6.175, 8.22, 18.568], [5.276, 8.211, 23.188], [3.582, 0.522, 20.034], [3.64, 3.843, 16.79], [7.022, 0.373, 22.084], [3.026, 2.984, 19.255], [7.02, 1.813, 23.612], [10.484, 0.32, 19.831], [0.024, 9.506, 23.55], [1.772, 6.737, 21.795], [7.534, 4.593, 15.4], [9.093, 4.059, 19.478], [1.771, 1.487, 21.791], [7.543, 7.32, 16.649], [8.768, 2.96, 23.188], [1.786, 4.583, 19.387], [3.546, 5.461, 19.908], [8.454, 2.819, 17.964], [3.73, 7.35, 14.215], [0.882, 8.489, 17.035], [1.769, 2.959, 23.184], [7.028, 9.507, 23.56], [4.706, 10.208, 17.391], [6.585, 9.742, 15.339], [3.524, 7.067, 23.607], [8.796, 1.675, 15.204], [9.837, 7.024, 15.454], [4.985, 9.612, 19.442], [10.273, 6.865, 17.423], [5.121, 4.249, 19.464], [0.021, 1.812, 23.608], [3.522, 5.624, 22.082], [8.773, 6.738, 21.796], [4.095, 1.855, 17.018], [1.829, 1.342, 19.483], [8.771, 1.49, 21.795], [7.815, 6.382, 14.833], [2.792, 5.577, 14.863], [3.526, 9.509, 23.559], [0.026, 7.065, 23.612], [0.016, 5.455, 19.974], [8.754, 9.845, 19.293], [5.28, 9.458, 21.602], [5.272, 1.486, 21.798], [8.577, 0.149, 17.477], [8.775, 8.211, 23.185], [7.021, 5.622, 22.086], [9.11, 7.926, 18.794], [0.821, 3.095, 16.484], [3.521, 0.373, 22.081], [7.012, 4.255, 23.562], [1.778, 9.458, 21.598], [2.234, 0.766, 17.655], [5.268, 2.961, 23.187], [6.985, 0.014, 19.945], [3.406, 8.549, 19.037], [5.843, 8.353, 16.477], [8.763, 4.21, 21.604], [7.026, 7.063, 23.613], [1.769, 4.208, 21.601], [6.897, 3.591, 16.95], [0.014, 4.255, 23.558], [3.517, 4.258, 23.559], [8.897, 5.359, 17.948], [5.55, 2.643, 18.449], [0.46, 5.496, 12.336], [0.271, 0.205, 15.371], [8.156, 8.56, 12.819], [0.362, 2.955, 19.268], [5.786, 7.122, 14.767], [3.715, 0.425, 13.505], [3.183, 5.635, 16.649], [6.084, 1.952, 16.117], [7.354, 6.621, 18.547], [1.575, 5.779, 17.715], [3.339, 1.708, 15.144], [1.957, 3.304, 14.967], [0.634, 8.772, 15.049], [2.795, 9.122, 17.324], [3.923, 7.395, 16.542], [2.625, 8.915, 14.922], [5.902, 5.195, 17.814], [7.439, 0.64, 16.012], [10.092, 1.748, 17.005]]}, "structure_after_r2SCAN": {"cell_angstrom": [10.5, 10.5, 29.0], "elements": "O Si O O Si O O O Si O O O Si Si O O Si O O Si Si Si O O O O O O O Si Si O O Si O Si Si O Si O O O O O O O Si O O Si O Si O Si O Si O O O Si O O O Si O O Si Si O O O O O O Hf O O Hf O Hf O Hf O O Hf O O O O O O Hf O O Hf Hf O O Hf O Hf O O O O O O Hf Hf Hf O Hf O Hf Hf O Hf O O O O Hf O O O Hf Hf O O Hf O O O Hf O O Hf O O O Hf O O O O O O O O O Sc Ga O Sc O O Sc Sc Sc O O O Ga Sc", "tags": "11101001111001111000000001101101110011010000100011111010011010010000101122212222121121212211212111112211211111222112112211221221122212111222122111111111111111111111", "positions_angstrom": [[0.265, 8.215, 12.718], [9.505, 9.245, 12.241], [5.937, 6.137, 9.287], [5.727, 4.44, 7.475], [5.097, 8.576, 11.491], [9.86, 3.636, 6.075], [4.069, 10.345, 7.814], [7.814, 7.471, 10.45], [10.173, 1.084, 14.26], [7.054, 3.954, 9.935], [4.279, 8.964, 12.842], [3.89, 1.062, 5.472], [5.192, 7.603, 6.26], [6.014, 0.943, 11.123], [0.778, 4.691, 9.855], [3.204, 5.793, 9.335], [1.59, 5.999, 9.384], [2.062, 2.992, 5.824], [9.553, 6.292, 6.233], [6.739, 4.906, 8.633], [4.602, 10.347, 6.269], [10.162, 10.208, 6.701], [0.714, 2.523, 8.012], [4.682, 3.587, 5.387], [3.867, 2.398, 7.73], [5.872, 7.258, 12.062], [2.23, 0.641, 12.345], [0.279, 1.008, 5.904], [8.882, 2.244, 9.191], [8.499, 8.617, 9.528], [3.622, 2.554, 6.11], [1.216, 7.176, 10.459], [1.731, 3.156, 11.622], [7.481, 7.221, 11.999], [6.201, 0.14, 6.436], [4.479, 6.776, 9.103], [1.136, 6.927, 12.054], [0.528, 1.294, 10.423], [4.22, 1.172, 8.756], [3.068, 1.309, 9.918], [7.399, 4.626, 5.499], [4.439, 8.884, 5.562], [8.222, 4.952, 7.946], [5.248, 6.187, 5.465], [5.596, 1.301, 9.57], [1.017, 6.368, 7.941], [5.783, 4.693, 5.883], [9.318, 7.638, 8.569], [8.009, 5.946, 12.787], [0.438, 4.142, 11.348], [4.994, 1.305, 12.301], [1.974, 1.601, 11.092], [9.696, 0.125, 13.031], [8.778, 4.847, 6.4], [6.122, 9.79, 11.116], [7.301, 9.563, 6.939], [8.658, 9.953, 6.16], [0.566, 2.347, 13.905], [2.577, 6.933, 12.708], [10.303, 7.266, 7.325], [7.427, 1.737, 11.332], [10.142, 0.188, 8.255], [4.367, 7.405, 7.63], [8.18, 2.912, 10.486], [7.586, 9.566, 8.542], [0.325, 8.695, 6.671], [10.347, 1.604, 9.023], [0.586, 2.57, 6.396], [9.42, 3.544, 11.36], [6.732, 8.081, 6.536], [9.374, 9.449, 10.644], [4.337, 8.026, 10.168], [8.927, 9.154, 21.556], [5.428, 6.432, 21.755], [1.928, 7.906, 23.141], [7.251, 4.811, 19.94], [3.67, 1.51, 23.565], [0.174, 0.069, 22.035], [5.421, 3.902, 21.558], [0.174, 5.318, 22.042], [6.331, 7.97, 18.523], [5.43, 7.905, 23.145], [3.726, 0.236, 19.998], [3.798, 3.663, 16.854], [7.176, 0.068, 22.042], [3.176, 2.69, 19.234], [7.174, 1.507, 23.57], [10.646, 0.033, 19.809], [0.178, 9.201, 23.508], [1.926, 6.431, 21.753], [7.66, 4.376, 15.324], [9.228, 3.816, 19.433], [1.924, 1.182, 21.749], [7.663, 7.038, 16.606], [8.922, 2.654, 23.146], [1.936, 4.302, 19.291], [3.681, 5.168, 19.864], [8.579, 2.608, 17.917], [3.837, 7.186, 14.193], [0.986, 8.303, 17.021], [1.922, 2.653, 23.142], [7.181, 9.201, 23.518], [4.835, 9.984, 17.359], [6.825, 9.507, 15.36], [3.677, 6.762, 23.565], [8.92, 1.543, 15.263], [9.968, 6.822, 15.416], [5.146, 9.361, 19.391], [10.422, 6.641, 17.375], [5.268, 3.976, 19.403], [0.174, 1.507, 23.566], [3.676, 5.318, 22.04], [8.927, 6.432, 21.754], [4.206, 1.632, 17.004], [1.977, 1.07, 19.469], [8.924, 1.184, 21.752], [7.943, 6.166, 14.776], [2.949, 5.363, 14.823], [3.68, 9.204, 23.516], [0.179, 6.759, 23.569], [0.191, 5.154, 19.936], [8.921, 9.581, 19.266], [5.433, 9.152, 21.56], [5.426, 1.18, 21.756], [8.764, -0.063, 17.478], [8.929, 7.905, 23.142], [7.175, 5.317, 22.043], [9.251, 7.675, 18.751], [0.965, 2.968, 16.499], [3.675, 0.068, 22.039], [7.165, 3.95, 23.519], [1.932, 9.153, 21.555], [2.354, 0.533, 17.618], [5.422, 2.656, 23.144], [7.149, -0.248, 19.911], [3.579, 8.282, 18.991], [6.006, 8.127, 16.439], [8.916, 3.904, 21.561], [7.179, 6.758, 23.57], [1.922, 3.902, 21.559], [7.036, 3.347, 16.866], [0.167, 3.95, 23.515], [3.671, 3.953, 23.516], [9.074, 5.133, 17.92], [5.696, 2.371, 18.405], [0.467, 5.457, 12.334], [0.406, 0.07, 15.34], [8.188, 8.484, 12.815], [0.488, 2.659, 19.187], [5.918, 6.936, 14.717], [3.75, 0.356, 13.469], [3.341, 5.434, 16.616], [6.194, 1.707, 16.064], [7.51, 6.368, 18.508], [1.731, 5.58, 17.671], [3.432, 1.588, 15.133], [2.063, 3.177, 14.947], [0.734, 8.622, 15.048], [2.93, 8.886, 17.295], [4.062, 7.183, 16.484], [2.723, 8.721, 14.956], [6.074, 4.929, 17.772], [7.611, 0.438, 16.038], [10.291, 1.582, 17.052]]}, "run_times": ["melt and quench of 2 cells with the learned potential PET-MAD, 64 runs (164 atoms): 4,152 to 5,146 s each on 4 vCPUs (AMD EPYC).", "r²SCAN relaxation, 127 runs (164 atoms): 97 to 1,127 s each on 16 vCPUs (AMD EPYC, Intel Xeon).", "HSE06 single point, 4 runs (164 atoms): 407 to 981 s each on 16 vCPUs (AMD EPYC, Intel Xeon)."]}